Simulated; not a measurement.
{"formula": "Ba2ScSbO6", "space_group": "Fm-3m", "property": "point defect", "of": {"defect": "K on Ba's site"}, "method": {"name": "r²SCAN supercell at one k-point, searched from several starting structures in PBEsol, relaxed in VASP, given its energies by single points in our DFT code, corrected for its size, and set against HSE06's band edges", "program": "VASP 6.6.1 for the supercells' structures, with our DFT code for their energies, our DFT code for the band edges and the permittivity, and pydefect 0.10.1 for the correction", "known_error": "Twenty-four acceptors' levels were 0.26 eV from measured ones on average, and mostly too deep, and localised holes were up to 0.8 eV too deep; formation energies were 0.5 eV off for Schottky and Frenkel pairs, nearly all in halides, and a like calculation of neutral oxygen vacancies was 0.8 eV off. All those tests but the oxygen vacancies' had VASP's energies for the supercells, and not our DFT code's. The cells weren't relaxed again in our DFT code, which would usually change the energies only slightly. A capture's relaxation and emission peak are more sensitive to that."}, "notes": ["Charges from +1 to −1 were calculated, in a supercell of 60 atoms whose images lie 10.1 Å apart. There, at one mean-value k-point, away from Γ, VASP relaxed nine defect structures with PBEsol, and then, with r²SCAN, the best at each charge that the defect held. A relaxation stops, often at its first step in the second functional, once it is predicted to gain under 4 meV more in the first or 8 meV in the second, and that gain is counted. One that runs out of steps may have up to 50 meV left. The size correction (after Kumagai and Oba) uses a static permittivity of 20.", "The remaining notes are on the crystal's structure and ground state.", "The gap in r²SCAN is typically 20 to 30% too narrow, by our tests."], "caution": "Some of these results are doubtful; see the notes after them.", "structure": {"cell": {"a": 8.221}, "sites": [["Ba", "8c", 0.25, 0.25, 0.25], ["Sc", "4a", 0, 0, 0], ["Sb", "4b", 0.5, 0.5, 0.5], ["O", "24e", 0.257, 0, 0]], "relaxed_in": "r²SCAN", "starting_structure": "a calculated one from the Materials Cloud three-dimensional crystals database, as copied in the data set Massive Atomic Diversity"}, "values": {"host_band_gap_eV": 5.34, "stable_charges": [0, -1], "further_charges_may_be_stable": true, "transition_levels": [{"charges": "0/-1", "above_valence_band_eV": 0.55, "below_conduction_band_eV": 4.8, "kind": "hole localised at the defect"}], "formation_energy_with_fermi_level_at_valence_band_top_eV": {"+1": 1.84, "0": 1.42, "-1": 1.96}, "formation_energy_with_fermi_level_in_mid_gap_eV": -0.71, "growth_for_these_energies": {"favours_the_defect": "most", "chemical_potentials_from_elements_at_0_K_eV": {"K": -1.95, "Ba": -5.63}, "in_equilibrium_with": ["O₂ gas at 1000 K and 1 bar", "solid Sc₂O₃ from the Materials Project", "solid KSbO₃ from the Materials Project", "solid K₃SbO₄ (structure by analogy)"]}, "unpaired_electrons": {"0": 1, "-1": 0}, "capture_of_a_carrier": {"charge_before": 0, "captures": "electron", "zero_phonon_line_eV": 4.8, "relaxation_energy_eV": 0.76, "mean_phonon_energy_meV": 56, "huang_rhys_factor": 13.6, "classical_barrier_to_nonradiative_capture_eV": 5.35, "emission_peak_if_radiative_eV": 4.04, "emission_width_at_300_K_eV": 0.55}}, "ground_state": {"method": "r²SCAN", "program": "our DFT code", "energy_above_hull_meV_per_atom": 0, "magnetic_order": "none"}, "notes_on_the_results": {"notes": ["Aligned by the mean electrostatic potential, HSE06's valence-band top lies 0.79 eV below r²SCAN's, and its conduction-band bottom 0.46 eV above r²SCAN's, whose gap is 4.09 eV with the supercell's settings. These values leave out spin–orbit coupling, which hardly changes the ground state's gap. Unless it is said below, a deep level stays put while those edges move, so its depth changes by that edge's shift.", "The formation energies and levels are from single points in our DFT code with r²SCAN, at the same k-point, on the structures that VASP relaxed: the perfect cell's and the defect's at charges of +1 and −1, and also as the trapped hole distorts it. The elements' energies are our DFT code's too, as the chemical potentials are. The structures, the spins, the orbitals that decide which states count and the relaxation that follows a capture are VASP's. So are r²SCAN's own gap and band edges above, and the energy by which the perfect crystal traps a carrier, which therefore compares only roughly with the energies here.", "At the level (0/−1) the hole is localised on a single O (one with 3 Ba, 1 K, 1 Sb and 1 Sc neighbours). Its energy is taken from the orbital that it empties, in the distorted cell with that orbital filled, since r²SCAN would spread it out, and moves with the valence-band top from r²SCAN to HSE06. It isn't known whether the defect can turn positive, since no starting structure put a second hole into the first one's distortion.", "At a charge of −1, it has 12 O at 2.95 Å, 4 Sc at 3.52 Å and 4 Sb at 3.55 Å, where Ba had 12 O at 2.91 Å, 4 Sc at 3.56 Å and 4 Sb at 3.56 Å. At a charge of 0 the defect has the localised hole. 56% of its orbital is on one O, with 6% on another O nearby. The first O's bond to Sb, of 1.99 Å, lengthens by 0.05 Å, its bond to Sc, of 2.10 Å, lengthens by 0.12 Å, its 3 bonds to Ba, of 2.87 to 2.89 Å, lengthen by between 0.02 and 0.11 Å, and its bond to K, of 2.95 Å, hardly changes.", "At a charge of +1 it or the atoms near it can rearrange, but the best such structure that was found misses being stable by 0.42 eV where it comes nearest: it has 12 O at 2.61 to 3.17 Å, where Ba had 12 O at 2.91 Å, and one O atom has moved 0.8 Å towards the defect's site, and two O have formed a bond of 1.58 Å.", "At a charge of 0 the defect can capture an electron from the conduction-band bottom, which frees 4.80 eV. The atoms then move, by 1.5 amu^½ Å in mass-weighted distance, and give 0.76 eV to phonons, so the emission peaks at 4.04 eV. Of that relaxation, 0.37 eV is the correction for the cell's size, mostly for the ions' polarisation beyond it. The motion and its forces are only those within the cell. By the forces that set off that motion, the phonons' mean energy is 56 meV, and so the Huang–Rhys factor is 14. That makes the band 0.49 eV wide at half its height in the cold, and 0.55 eV at 300 K. The two states' parabolas cross 5.3 eV up, which is the classical barrier to capture without light. Any error in HSE06's gap passes into these energies. Stiff modes rule the phonons' mean energy, so the Huang–Rhys factor is a lower bound. The electron is taken from its band's edge, though by this method it first traps itself in this crystal, by 0.63 eV, which would lower the zero-phonon line by as much. In our tests in GaN, this method's emission peaks were 0.15 to 0.9 eV too low.", "By this method a hole also traps itself in the perfect crystal, by 0.27 eV, so no more than the rest of its depth binds it to the defect.", "O₂ is taken as no richer than at 1000 K and 1 bar, and all else is at 0 K. With the Fermi level less than 3.38 eV below the conduction-band bottom its energy is below zero, so it would form until it had pushed the Fermi level back.", "Only the nearest neighbours are listed, so longer bonds may be left out. HSE06 often makes so wide a gap too narrow, by a few tenths of an eV or, in the widest, by over 2 eV, so levels may lie further from one edge or both than is given, and one just inside the true gap may be missed. The edges' error also passes into the formation energies of charged states, and of those with a shallow or localised carrier."]}, "run_times": {"this_property": ["Our DFT code, HSE06 single point (10 atoms, 4×4×4 k-mesh): 12 s on 16 vCPUs (Intel Xeon).", "Our DFT code, r²SCAN single point with band energies (10 atoms, 5×5×5 k-mesh, bands at 4 k-points): 8 s on 4 vCPUs (Intel Xeon).", "Our DFT code, r²SCAN DFPT Γ-point phonons, permittivity and Born charges with their ground state (10 atoms, 4×4×4 k-mesh, further k-points of its own for the field's response): 37 s on 4 vCPUs (AMD EPYC).", "pydefect, finite-size charge corrections, 15 runs: 2 to 4 s each on 4 vCPUs, summing to 34 s.", "Our DFT code, r²SCAN single point, 4 runs (60 atoms, 1 k-point): from 23 s to 45 s (charged cell) on 4 vCPUs (Intel Xeon), summing to 2.6 min.", "Our DFT code, r²SCAN single point with band energies (10 atoms, 5×5×5 k-mesh, bands at 16 k-points): 16 s on 4 vCPUs (Intel Xeon).", "Its runs, timed or not, include those on the perfect crystal, and any on an element, but not those behind its hull of competing phases."]}}